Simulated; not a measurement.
{"formula": "Hf6N", "space_group": "P-31m", "property": "Bader charges", "method": {"name": "r²SCAN, with Bader's analysis of the density", "program": "our DFT code", "known_error": "In our tests on over 100 crystals, our DFT code's and VASP's mean charges of an element differed by 0.01 e in the median, and by about 0.3 e at most, in perchlorates, where our DFT code's match a calculation with all the electrons."}, "notes": ["A Bader charge is not an oxidation state: in a salt it's usually smaller, and in an alloy it also counts how the atoms share the space.", "Our own script averages the atoms' charges, and gives any maximum of the density on a bond between two like atoms of a non-metal or metalloid to those atoms.", "Electrons between the atoms, as in an electride, count as an atom's unless the density has a maximum there.", "The values leave out spin–orbit coupling."], "caution": "The crystal's structure or ground state is in some doubt; see the notes after the results.", "values": {"mean_charges_e": {"Hf": 0.33, "N": -2.0}, "mean_basin_volumes_Å3": {"Hf": 21.0, "N": 11.6}}, "structure": {"cell": {"a": 5.569, "c": 5.122}, "sites": [["Hf", "6k", 0.327, 0, 0.2535], ["N", "1a", 0, 0, 0]], "relaxed_in": "r²SCAN", "starting_structure": "a calculated one, made by putting other elements into a structure from the Materials Project or the Crystallography Open Database and relaxing it with the learned potential PET-OMat"}, "ground_state": {"method": "r²SCAN", "program": "our DFT code", "energy_above_hull_meV_per_atom": 11, "magnetic_order": "none"}, "notes_on_the_results": {"notes": ["The remaining notes are on the crystal's structure and ground state.", "The crystal lies 11 meV per atom above another structure of this formula, one from OQMD in space group P-31c."]}, "run_times": {"this_property": ["Our DFT code, r²SCAN single point with Bader charges (7 atoms, 768 k-points): 35 s on 4 vCPUs (AMD EPYC)."]}}